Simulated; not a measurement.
{"what": "The least recoil energy that knocks HfF off a surface, as in sputtering and in the ion step of plasma atomic layer etching", "surface": "bare amorphous HfO₂, then modified (O replaced by 2 F: 6 in the cell, or 5.0 per nm²)", "kick": "It's given to the group HfF, led by its Hf, along the outward normal. All its atoms get the same velocity, whereas a real collision usually hits one. Of a recoil of the Hf alone, only 90% would be the motion of the group as a whole, so its threshold could be quite different.", "series": "Other records change the material, its ending, the modifier, its coverage, the kicked atoms or the angle.", "method": "Born–Oppenheimer molecular dynamics in plane-wave PAW DFT, with r²SCAN in VASP, a cutoff of 400 eV and no dipole correction. It has Γ alone, Gaussian smearing of 0.08 eV, whose free energy it follows, and the PAW files F, H, Hf_pv and O.", "search": "The kicked atoms are given one common velocity, and the rest start still, at 0 K. Velocity Verlet moves them on VASP's forces, with no thermostat and a time step that keeps each move under about 0.1 Å. As bonds stretch, the electrons are solved again from spin-polarised starts, and a lower state is taken. A trial near the threshold then goes back to about where that state became the lower. The energy that it still gains is added to the outward motion of the kicked atoms and their ligands. A trial ends once the leading atom has turned back, or has come clear, with whatever it carries, by 2.5 Å more than the covalent radii's sum and at least 4 Å, or by 0.8 Å less once it's over the whole slab and pulled by under 0.2 eV/Å. One that does neither in 1.6 ps or 700 steps, or that nears the slab's next image, counts as not leaving. One that is clear counts as leaving if it has energy to spare. That is its kinetic energy along the normal, less the binding that remains and the numerical drift of the total energy, of which a hot molecule, or one with atoms that weren't kicked, is charged only its rise's share. The binding comes from the slab and the fragment calculated apart, each neutral and as it stands. Kicks are tried until one that takes it off and one that doesn't lie within 6%. That assumes that a stronger kick never does less, which can fail where the atom runs into others or can take them with it. Where that seemed likely, a weaker kick was tried too.", "limits": "This is one site and one direction, and counts only the first flight. What leaves is taken to be neutral, and the electrons stay in their lowest state that was found. Their total spin is free to change, which a real flight may be too quick for, and would then cost more. There are no vibrations, which would spread the threshold, and no spin–orbit coupling, which would lower it for a heavy open-shell atom. It isn't the ion energy at which sputtering begins, since an ion passes on only part of its energy, and that has to be turned outwards.", "check_against_measurements": "Three thresholds in r²SCAN were checked against electron-beam damage. A threshold's largest part is the energy to free an atom, which was checked by 24 elements' cohesive energies, without zero-point or spin–orbit terms. In r²SCAN those are a mean of 0.36 eV (6%) off, and the differences between elements 0.51 eV (25%), of which 94% have the right sign. The three thresholds meet the marks that were set beforehand, and those differences miss theirs, of 20%. Neither check has a surface of this sort, so it's unchecked.", "slab": "Hf₂₈F₁₂H₆O₅₃, over 119 Å². The slab was cut from a glass that the learned potential PET-MAD-S 1.6 quenched from the melt, and that r²SCAN+rVV10 relaxed to zero stress. Its lower part is held, and carries three split water molecules. That potential placed the water, and annealed the slab, and r²SCAN+rVV10 then chose among several forms. Of the surface before its modification: This is one patch of 1.2 nm² of one glass, whose sites differ from each other and from other patches'. The modified layer is the lowest, in r²SCAN+rVV10 in our DFT code, of those that learned potentials proposed after 11,725 trial structures. A plasma leaves a layer that is less ordered, and often thicker. Its lattice is r²SCAN+rVV10's, from our DFT code. Its free atoms were relaxed in r²SCAN in VASP, to a largest force of 0.04 eV/Å.", "threshold_in_r²SCAN": {"eV": 14.8, "between_eV": [14.15, 14.93], "found": "where the spare energy vanishes, by interpolation", "the_Hf_leaves_just_above_it_as": "HfF₃O"}, "the_kicked_atoms": {"about": "In r²SCAN, before the kick. Bonds are judged by distance, up to 1.25 times the covalent radii's sum, but none is counted between a compound's cations, and only one for an H on a non-metal. Bader's charges scatter by about 0.1 e between like atoms.", "kicked_mass_Da": 197.5, "depth_of_the_Hf_under_the_highest_atom_Å": 3.04, "bonds_to_the_rest_Å": {"Hf–O": [1.98, 2.0, 2.36], "Hf–F": [2.06, 2.27, 2.84]}, "bonds_within_the_group_Å": {"Hf–F": [1.89]}, "Bader_charges_e": {"the_kicked_Hf": 2.68, "the_whole_group": 2.01, "mean_of_the_atoms_that_hold_it": {"F": -0.76, "O": -1.27}}, "the_slab's_gap_on_these_k_points_eV": 4.44}, "frozen_removal_energy": {"about": "The energy to take the kicked atoms far away with every atom frozen, theirs and the slab's, as single points on the r²SCAN structure. The slab and the free atoms are each neutral, and each the lowest that a few starting spins led to. The other methods start from r²SCAN's electronic states, and only rVV10 has long-range dispersion. Nothing relaxes, so it's more than a desorption energy.", "eV": {"r²SCAN": 19.35, "r²SCAN+rVV10": 19.69, "PBEsol": 19.15, "RPBE": 17.11, "HSE06": 19.43}, "the_methods": "agree that it costs energy", "spread_eV": 2.58, "spread_%_of_r²SCAN's": 13.3, "moments_in_r²SCAN_μB": {"free HfF": 1, "the slab that is left": 3.0}}, "trials_in_r²SCAN": [{"kick_eV": 12.0, "outcome": "the Hf turned back", "after_fs": 610, "steps_calculated": 205, "highest_rise_of_the_group's_centre_Å": 4.62, "gained_by_changes_of_spin_state_eV": 0.01, "drift_of_the_total_energy_%_of_the_kick": 7.8}, {"kick_eV": 14.15, "outcome": "HfF₃O comes clear, but would fall back", "after_fs": 329, "steps_calculated": 114, "highest_rise_of_the_group's_centre_Å": 5.87, "binding_that_remains_eV": 1.98, "spare_eV": -0.53, "gained_by_changes_of_spin_state_eV": 0.01, "drift_of_the_total_energy_%_of_the_kick": 4.0}, {"kick_eV": 14.93, "outcome": "HfF₃O leaves", "after_fs": 302, "steps_calculated": 106, "highest_rise_of_the_group's_centre_Å": 5.91, "binding_that_remains_eV": 2.05, "spare_eV": 0.13, "gained_by_changes_of_spin_state_eV": 0.03, "drift_of_the_total_energy_%_of_the_kick": 3.6}, {"kick_eV": 15.53, "outcome": "HfF₃O leaves", "after_fs": 286, "steps_calculated": 102, "highest_rise_of_the_group's_centre_Å": 5.95, "binding_that_remains_eV": 1.63, "spare_eV": 1.04, "gained_by_changes_of_spin_state_eV": 0.02, "drift_of_the_total_energy_%_of_the_kick": 3.4}, {"kick_eV": 16.82, "outcome": "HfF₃O leaves", "after_fs": 257, "steps_calculated": 95, "highest_rise_of_the_group's_centre_Å": 5.98, "kinetic_energy_along_the_normal_eV": 4.21, "binding_that_remains_eV": 2.24, "spare_eV": 1.64, "drift_of_the_total_energy_%_of_the_kick": 2.8}, {"kick_eV": 27.39, "outcome": "HfF₃O leaves", "after_fs": 144, "steps_calculated": 83, "highest_rise_of_the_group's_centre_Å": 5.2, "kinetic_energy_along_the_normal_eV": 13.5, "binding_that_remains_eV": 2.08, "spare_eV": 11.12, "gained_by_changes_of_spin_state_eV": 0.01, "drift_of_the_total_energy_%_of_the_kick": 1.6}], "the_slowest_flight_that_left": {"about": "In r²SCAN, after the kick of 14.93 eV. The rise, the kinetic energy and the pull are along the normal, for the centre of mass of the kicked atoms with any ligands that hung on them, less any that have broken away. Their moment is that within the PAW spheres, which hold only part of it.", "columns": ["fs", "rise_Å", "kinetic_energy_eV", "the_cell's_potential_energy_eV", "pull_back_eV_per_Å", "moment_μB"], "rows": [[14.89, 0.55, 12.96, 1.64, 5.68, 0.0], [30.69, 1.08, 9.63, 3.49, 6.71, 0.0], [46.41, 1.52, 6.87, 5.27, 4.98, 0.0], [68.25, 2.06, 5.75, 6.71, 1.85, 0.0], [88.82, 2.51, 4.11, 7.21, 3.58, 0.0], [115.52, 3.03, 3.88, 8.78, 0.89, 0.0], [142.52, 3.52, 3.04, 9.31, -0.33, 0.0], [172.52, 4.04, 2.87, 9.69, 1.15, 0.0], [202.52, 4.53, 2.6, 10.29, 3.08, 0.0], [235.52, 5.01, 2.18, 10.26, -0.06, 0.0], [274.52, 5.53, 1.96, 10.78, -1.51, 0.0]], "hardest_pull_eV_per_Å": 6.71, "at_a_rise_of_Å": 1.08, "as_HfF₃O_comes_clear": {"angle_from_the_normal_deg": 13, "kinetic_energy_of_its_sideways_motion_eV": 0.13, "kinetic_energy_of_its_rotation_and_vibration_eV": 0.63, "kinetic_energy_of_the_slab_eV": 1.66, "largest_move_of_an_atom_of_the_slab_Å": 1.14}}, "tests_of_the_method": {"The frozen removal energy in r²SCAN on a shifted 2×2 mesh": {"eV": 19.36, "difference_eV": 0.01, "difference_%": 0.1}}, "structure": {"about": "In Å, with atoms counted from 0.", "cell": [[11.045, 0.0, 0.0], [-0.301, 10.819, 0.0], [0.0, 0.0, 26.9]], "symbols": ["O", "O", "O", "Hf", "Hf", "O", "O", "O", "Hf", "O", "Hf", "Hf", "O", "O", "O", "O", "O", "Hf", "O", "Hf", "Hf", "O", "O", "O", "O", "O", "O", "Hf", "O", "O", "Hf", "O", "Hf", "Hf", "O", "Hf", "O", "O", "O", "Hf", "O", "H", "H", "O", "H", "H", "O", "H", "H", "O", "Hf", "O", "O", "O", "O", "O", "Hf", "Hf", "O", "O", "Hf", "O", "O", "Hf", "O", "O", "O", "Hf", "O", "Hf", "O", "Hf", "O", "O", "O", "Hf", "Hf", "Hf", "Hf", "O", "O", "Hf", "O", "Hf", "O", "O", "F", "O", "F", "F", "F", "F", "F", "F", "F", "F", "F", "F", "F"], "positions": [[4.261, 1.958, 4.916], [9.528, 8.735, 4.066], [10.165, 4.413, 4.75], [1.026, 4.792, 4.981], [-0.088, 9.996, 4.558], [4.146, 7.474, 2.655], [6.901, 8.256, 4.61], [1.971, 3.436, 3.627], [3.057, 7.979, 4.209], [5.046, 4.194, 6.951], [2.333, 1.742, 4.914], [5.618, 2.347, 6.356], [9.872, 0.572, 5.287], [7.57, 2.533, 5.751], [1.544, 9.102, 3.87], [0.983, 5.385, 6.872], [2.018, 6.307, 4.3], [8.725, 8.243, 5.782], [9.403, 6.454, 6.39], [8.717, 4.309, 6.109], [5.617, 9.168, 6.042], [10.53, 9.066, 6.431], [4.279, 2.08, 8.061], [5.564, 0.263, 6.567], [1.72, 0.124, 5.932], [3.958, 7.954, 6.117], [6.887, 7.56, 6.973], [8.797, 1.012, 6.78], [7.66, 9.826, 6.836], [9.74, 2.813, 7.216], [-0.152, 6.857, 7.828], [7.726, 4.499, 7.956], [0.732, 10.249, 7.7], [0.517, 3.438, 7.92], [1.548, 3.061, 6.13], [6.206, 5.764, 7.69], [1.466, 8.172, 7.661], [6.846, 1.814, 8.203], [5.192, 9.052, 8.168], [3.387, 7.977, 8.179], [6.962, 5.309, 5.578], [6.879, 6.044, 4.958], [6.892, 8.544, 3.691], [1.034, 0.885, 3.479], [0.503, 1.544, 3.021], [2.618, 3.776, 3.006], [4.565, 9.685, 4.312], [4.377, 10.627, 4.22], [3.936, 6.808, 2.0], [4.213, 6.147, 8.339], [4.008, 3.966, 8.769], [9.415, 8.119, 8.779], [10.0, 0.192, 8.218], [10.314, 5.028, 8.634], [5.753, 4.249, 9.735], [2.781, 10.189, 8.617], [5.23, 0.329, 8.645], [7.356, 8.709, 8.803], [1.003, 1.499, 8.39], [3.792, 2.802, 10.513], [7.507, 3.174, 9.561], [-0.052, 3.105, 10.288], [0.405, 6.842, 9.924], [5.169, 3.362, 11.845], [6.905, 6.78, 9.384], [0.418, 9.88, 9.716], [6.626, 10.45, 9.628], [10.736, 1.031, 9.982], [8.325, 4.699, 10.774], [10.311, 5.112, 10.616], [8.823, 1.74, 10.211], [2.192, 10.055, 10.701], [2.035, 4.033, 9.165], [6.515, 2.111, 11.108], [2.943, 8.096, 10.188], [10.081, 8.553, 10.732], [7.415, 6.586, 11.303], [7.566, 11.162, 11.36], [5.242, -2.355, 13.007], [9.523, 10.475, 11.255], [0.963, 5.018, 11.766], [1.922, 3.193, 11.091], [9.459, 6.768, 11.603], [1.914, 6.847, 11.373], [7.915, 8.592, 10.855], [1.277, 11.946, 11.129], [3.399, 5.397, 10.95], [0.941, 8.571, 11.817], [7.869, 11.802, 13.133], [5.188, -2.313, 14.881], [3.676, -1.152, 12.491], [6.313, -0.78, 12.437], [5.425, 2.595, 13.556], [3.089, 3.44, 12.76], [7.082, -3.344, 13.186], [5.676, -3.309, 11.284], [3.616, -3.638, 12.943], [4.09, 10.976, 10.556], [6.433, -5.688, 12.266]], "held_atoms": [0, 1, 2, 3, 4, 5, 6, 7, 8, 9, 10, 11, 12, 13, 14, 15, 16, 17, 18, 19, 20, 21, 22, 23, 24, 25, 26, 27, 28, 29, 30, 31, 32, 33, 34, 35, 36, 37, 38, 39, 40, 41, 42, 43, 44, 45, 46, 47, 48], "kicked_atoms": [63, 92], "direction_of_the_kick": [0, 0, 1], "moves_of_over_0.2_Å_by_the_end_of_the_trial_at_14.93_eV": {"Hf 50": [0.12, -0.12, 0.29], "O 52": [-0.21, 0.03, 0.19], "O 54": [0.23, 0.04, -0.12], "O 59": [-0.13, 0.14, 0.36], "O 61": [-0.39, -0.02, -0.13], "Hf 63": [0.49, -0.66, 5.9], "Hf 67": [-0.17, 0.0, 0.13], "O 70": [-0.47, -0.19, 0.46], "O 73": [0.14, -0.5, 5.53], "Hf 77": [0.13, -0.68, 0.15], "Hf 78": [-0.1, -0.25, 0.2], "O 79": [0.16, -0.13, 0.17], "Hf 81": [-0.13, -0.02, -0.18], "F 88": [-0.11, -1.1, 0.27], "F 89": [-0.12, -0.44, 0.17], "F 91": [-0.16, -0.52, -0.35], "F 92": [0.38, -0.52, 6.02], "F 93": [0.81, -1.41, 4.7], "F 95": [-0.06, -0.51, 0.23], "F 98": [-0.74, -0.53, 5.18]}}, "run_times": ["r²SCAN relaxation in VASP (99 atoms): 951 s on 16 vCPUs (AMD EPYC).", "single point in VASP (r²SCAN), 9 runs (94 to 99 atoms): 126 to 2,387 s each on 16 vCPUs (AMD EPYC, Intel Xeon).", "single points of a free atom or molecule in VASP, in several spin states (r²SCAN), 6 runs (2 to 5 atoms): 90 to 463 s each on 16 vCPUs (AMD EPYC, Intel Xeon).", "a leg of a r²SCAN trajectory in VASP, 26 runs (99 atoms): 3,601 to 6,822 s each on 16 vCPUs (AMD EPYC, Intel Xeon).", "single points in VASP (r²SCAN, r²SCAN+rVV10, PBEsol, RPBE), 2 runs (97 to 99 atoms): 639 to 1,704 s each on 16 vCPUs (AMD EPYC).", "single points of a free atom or molecule in VASP, in several spin states (r²SCAN, r²SCAN+rVV10, PBEsol, RPBE) (2 atoms): 175 s on 16 vCPUs (AMD EPYC).", "r²SCAN single point in VASP, with Bader's charges by critic2 (99 atoms): 226 s on 16 vCPUs (AMD EPYC).", "single points in VASP (r²SCAN, HSE06), 2 runs (97 to 99 atoms): 1,128 to 2,644 s each on 16 vCPUs (AMD EPYC).", "single points of a free atom or molecule in VASP, in several spin states (r²SCAN, HSE06) (2 atoms): 148 s on 16 vCPUs (AMD EPYC)."]}